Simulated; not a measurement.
{"formula": "MgVPd4", "space_group": "P4/mmm", "property": "relaxed structure and formation energy", "method": {"name": "r²SCAN", "program": "dft", "known_error": "On magnetic metals in our tests, it missed measured formation enthalpies by 0.08 eV per atom and volumes by 2% on average. Its competing phases and elements may have used any of our builds. Put on one zero, their energies agreed within 0.13 meV per atom in nine of ten, but about one magnetic run in fifty ended in another state."}, "notes": ["A learned potential took the relaxation's first steps, and DFT finished it. No distortion of lower symmetry was looked for, except any that an order of spins or orbitals brings, so the crystal may be unstable against one.", "The hull is built from a list of measured and predicted phases of these elements, in the same method. Most of those were relaxed by a learned potential and then loosely by DFT, which in a few left the potential's cell as it was.", "In our tests the cohesive energies of 22 transition metals missed by 0.4 eV per atom on average, and a compound carries its elements' errors in proportion.", "The states at the Fermi level are averaged over about 0.1 eV.", "A label such as Pd1 counts that element's sites, in the structure's order.", "The formation energy is relative to hcp Mg, bcc V and fcc Pd (ferromagnetic in r²SCAN, unlike the real metal; the moments lower that metal by about 10 meV per Pd atom).", "Our list of phases has no other structure of this formula, so none was compared.", "r²SCAN can give a metal moments that are too large, or that the real one lacks, and can choose the wrong order."], "caution": "Some of these results are doubtful; see the notes after them.", "structure": {"cell": {"a": 2.816, "c": 11.304}, "sites": [["Mg", "1a", 0, 0, 0], ["V", "1d", 0.5, 0.5, 0.5], ["Pd", "2g", 0, 0, 0.341], ["Pd", "2h", 0.5, 0.5, 0.1627]], "relaxed_in": "r²SCAN", "before_relaxation": {"source": "a calculated one from the Alexandria database", "space_group": "P4/mmm", "cell": {"a": 2.814, "c": 11.471}, "sites": [["Mg", "1a", 0, 0, 0], ["V", "1d", 0.5, 0.5, 0.5], ["Pd", "2g", 0, 0, 0.3439], ["Pd", "2h", 0.5, 0.5, 0.1638]]}}, "values": {"formation_energy_eV_per_atom": -0.38, "energy_above_hull_meV_per_atom": 70, "cohesive_energy_eV_per_atom": 4.18, "band_gap_eV": 0.0, "states_at_fermi_level_per_eV_per_atom": 0.72, "unenhanced_sommerfeld_coefficient_mJ_per_K2_per_mol_of_atoms": 1.7, "density_g_per_cm3": 9.28, "volume_Å3_per_atom": 14.94, "magnetic_order": "antiferromagnetic", "kind_of_order_is_decided_in_this_method": true, "net_moment_μB_per_formula_unit": 0.0, "dimensions_of_bonding": 3, "is_polar": false, "nearest_neighbours_Å": {"V–Pd": 2.68, "Mg–Pd": 2.71}, "neighbours": {"Mg": "8 Pd at 2.71 Å and 4 Mg at 2.82 Å [cuboctahedron]", "V": "8 Pd at 2.68 Å and 4 V at 2.82 Å [cuboctahedron]", "Pd1": "4 V at 2.68 Å and 8 Pd (4 at 2.82 and 4 at 2.83 Å) [cuboctahedron]", "Pd2": "4 Mg at 2.71 Å and 8 Pd (4 at 2.82 and 4 at 2.83 Å) [cuboctahedron]"}, "lowest_mixture_of_other_formulas": [{"formula": "MgPd2", "space_group": "Pnma", "share_of_atoms": 0.5, "formation_energy_eV_per_atom": -0.587, "structure_is_from": "the Materials Project"}, {"formula": "VPd2", "space_group": "Immm", "share_of_atoms": 0.5, "formation_energy_eV_per_atom": -0.314, "structure_is_from": "the Materials Project"}], "energy_above_that_mixture_meV_per_atom": 70}, "notes_on_the_results": {"notes": ["In its magnetic order, a distortion strains the crystal by up to 0.4%, which is averaged out in the structure that is given."]}, "run_times": {"relaxation_and_ground_state": ["The learned potential PET-OMat, first guess at the structure, which DFT may not use (6 atoms): 6 s on 4 vCPUs (Intel Xeon).", "r²SCAN single point, 12 runs: from 10 s (6 atoms, 98 k-points, spin-polarised) to 86 s (12 atoms, 200 k-points, spin-polarised, light settings) on 4 vCPUs (Intel Xeon), summing to 6.3 min.", "r²SCAN single point, 4 runs (spin-polarised): from 20 s (12 atoms, 546 k-points) to 37 s (24 atoms, 128 k-points, light settings) on 16 vCPUs (Intel Xeon), summing to 1.9 min.", "r²SCAN relaxation, 2 runs (spin-polarised, 5 steps): 10 s (6 atoms, 400 k-points) and 30 s (12 atoms, 200 k-points) on 16 vCPUs (Intel Xeon).", "r²SCAN single point with band energies (12 atoms, 546 k-points, bands at 236 k-points, spin-polarised): 25 s on 16 vCPUs (AMD EPYC).", "Together these used 73 vCPU-minutes."]}}